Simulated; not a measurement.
{"formula": "SrLa5Zn6", "space_group": "Cmmm", "property": "Bader charges", "method": {"name": "r²SCAN, with Bader's analysis of the density", "program": "our DFT code", "known_error": "In our tests on over 100 crystals, our DFT code's and VASP's mean charges of an element differed by 0.01 e in the median, and by about 0.3 e at most, in perchlorates, where our DFT code's match a calculation with all the electrons."}, "notes": ["Sites are numbered by element in the order of the structure's list, and are given only where an element's atoms differ by 0.05 e or more.", "A Bader charge is not an oxidation state: in a salt it's usually smaller, and in an alloy it also counts how the atoms share the space.", "Our own script averages the atoms' charges, and gives any maximum of the density on a bond between two like atoms of a non-metal or metalloid to those atoms.", "Electrons between the atoms, as in an electride, count as an atom's unless the density has a maximum there."], "caution": "The crystal's structure or ground state is in some doubt; see the notes after the results.", "values": {"mean_charges_e": {"Sr": 1.22, "La": 1.13, "Zn": -1.14}, "charges_of_unlike_sites_e": {"Zn1": -1.19, "Zn2": -1.12}, "mean_basin_volumes_Å3": {"Sr": 20.5, "La": 26.1, "Zn": 28.5}}, "structure": {"cell": {"a": 5.342, "b": 16.015, "c": 7.529}, "sites": [["Sr", "2a", 0, 0, 0], ["La", "2d", 0, 0, 0.5], ["La", "4i", 0, 0.3362, 0], ["La", "4j", 0, 0.3322, 0.5], ["Zn", "4l", 0, 0.5, 0.2613], ["Zn", "8n", 0, 0.1706, 0.2501]], "relaxed_in": "r²SCAN", "starting_structure": "a calculated one from the Alexandria database"}, "ground_state": {"method": "r²SCAN", "program": "our DFT code", "energy_above_hull_meV_per_atom": 22, "magnetic_order": "ferromagnetic", "kind_of_order_is_decided_in_this_method": false}, "notes_on_the_results": {"notes": ["The remaining notes are on the crystal's structure and ground state.", "The magnetic order is undecided, since the lowest states are too close to rank with confidence. DFT often gives a metal weak moments that the real one lacks, so this one's may not be real."]}, "run_times": {"this_property": ["Our DFT code, r²SCAN single point with Bader charges (12 atoms, 270 k-points, spin-polarised): 59 s on 16 vCPUs (AMD EPYC)."]}}